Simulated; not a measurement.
{"formula": "Sr3Pd3Al2", "space_group": "Pnma", "property": "orbital make-up of the electronic states", "method": {"name": "r²SCAN, with Löwdin's projections of the states", "program": "our DFT code", "known_error": "In our tests on 61 crystals, our DFT code and VASP agreed within 0.05 eV on a centre and 1 point on a share nine times in ten, but another choice of orbitals often changes a share by 10 to 60% of itself, and typically moves a centre by 0.1 eV, or by 0.3 for an early metal's d and 0.7 for a metal's p."}, "notes": ["Our DFT code projects the states on free atoms' orbitals, made orthogonal by Löwdin's method, and our own script averages over energy, so counts and shares are approximate.", "A shell's centre is the mean energy of the middle 80% of its filled states, over all its element's atoms, and its marks are the means around their 10% and 90% points. Its count includes its share of the bonds, so a formally empty shell has one too.", "Energies are from the Fermi level, and states are counted down to −12 eV, or −17 for Al 3p. A shell may have gaps between its marks, so its centre is a mean and needn't be a level. Weight in a distant band can pull a mark far out, and the centre too.", "Densities of states are of both spins, and are converged to about 5%, except beside narrow peaks and in dips. Those at the Fermi level are averaged over about 0.1 eV, so beside a steep edge they take in its tail.", "The rest of the states lies in shells that aren't named, such as most elements' outer s, or in no orbital, as between the atoms. Most metals' empty p shells aren't projected on, so their neighbours' counts and shares take in part of that weight.", "The empty d shell of Sr is projected on for the shares, and not for the counts.", "The d shell of Sr is wide enough to take in part of the neighbours' states, so its weight at the Fermi level can be too high."], "structure": {"cell": {"a": 8.155, "b": 15.158, "c": 6.493}, "sites": [["Sr", "4c", 0.1499, 0.25, 0.113], ["Sr", "8d", 0.0067, 0.107, 0.6481], ["Pd", "4c", 0.3039, 0.25, 0.5432], ["Pd", "8d", 0.1474, 0.043, 0.1028], ["Al", "8d", 0.1494, 0.5904, 0.8697]], "relaxed_in": "r²SCAN", "starting_structure": "a calculated one from the Alexandria database"}, "values": {"filled_shells": {"Pd 4d": {"electrons_per_atom": 9.5, "centre_eV": -3.12, "lower_mark_eV": -4.1, "upper_mark_eV": -2.5}, "Al 3p": {"electrons_per_atom": 2.5, "centre_eV": -2.15, "lower_mark_eV": -4.1, "upper_mark_eV": -0.3}}, "states_at_the_fermi_level_per_eV_per_atom": 0.38, "mean_states_per_eV_per_atom_in_ranges_from_the_fermi_level": {"−1.5 to 0 eV": 0.4, "−0.3 to 0 eV": 0.47, "0 to 0.3 eV": 0.48, "0 to 1.5 eV": 0.56}, "shares_at_the_fermi_level_percent": {"Sr 4d": 35, "Al 3p": 35, "Pd 4d": 11, "the rest": 20}, "states_at_the_fermi_level_per_eV_per_atom_of_its_element": {"Sr 4d": 0.35, "Pd 4d": 0.11, "Al 3p": 0.53}}, "ground_state": {"method": "r²SCAN", "program": "our DFT code", "energy_above_hull_meV_per_atom": 8, "magnetic_order": "none"}, "notes_on_the_results": {"notes": ["Within 1.5 eV of the Fermi level the density of states, per eV and atom and averaged over about 0.1 eV, is highest (0.75) at +1.20 eV. Within 1.5 eV of the Fermi level it is lowest (0.26) at −1.10 eV."]}, "run_times": {"this_property": ["Our DFT code, r²SCAN single point with density of states, 2 runs (32 atoms, 90 k-points, 400-point k-mesh for the density of states): 7.5 to 8.7 min each on 16 vCPUs (Intel Xeon).", "Of these, the runs added for the analysis of the shells (methods run: r²SCAN) used 2.0 vCPU-hours.", "Of these, the runs added for the analysis of the Fermi level (methods run: r²SCAN) used 2.3 vCPU-hours.", "A calculation may also rest on runs that weren't added for it."]}}